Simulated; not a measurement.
{"formula": "NiCo3Te8", "space_group": "R-3m", "property": "electric field gradients and quadrupole couplings", "method": {"name": "r²SCAN+rVV10", "program": "our DFT code", "known_error": "In our tests on 74 crystals, 83 quadrupole couplings of various elements lay typically 10% from the measured ones, and within 25% four times in five, though small ones can be far off."}, "notes": ["The gradients are for atoms at rest. Vzz is the tensor's principal value of largest size. A coupling is the size of eQVzz/h, for the isotope's tabulated quadrupole moment Q (Stone, IAEA, INDC(NDS)-0833, 2021). A site's number counts its element's sites in the structure's order.", "Spin–orbit coupling is left out, which can move the gradients at and beside Te. In our tests it moved some heavy elements' by next to nothing, and Bi's in Bi₂Se₃ by over half.", "The gradient at Ni is less sure than the known error says. In our repeats of gradients over 0.3 × 10²¹ V/m² that passed our other checks, our DFT code's and VASP's sizes differed by over a quarter at 17 of 48 sites of Ni and 12 of 44 of Ir, against 4% of all others."], "caution": "Some of these results are doubtful; see the notes after them.", "structure": {"cell": {"a": 7.417, "c": 17.811}, "sites": [["Ni", "3a", 0, 0, 0], ["Co", "9e", 0.5, 0, 0], ["Te", "6c", 0, 0, 0.2564], ["Te", "18h", 0.1645, 0.8355, 0.5905]], "relaxed_in": "r²SCAN+rVV10", "starting_structure": "a calculated one from the Alexandria database"}, "values": {"sites": {"Ni": {"Vzz_1e21_V_per_m2": 1.25, "asymmetry": 0.0, "isotope": "61Ni", "quadrupole_coupling_size_MHz": 4.89, "highest_NQR_line_MHz": 2.44}, "Co": {"Vzz_1e21_V_per_m2": 1.67, "asymmetry": 0.14, "Vzz_axis": "along c", "isotope": "59Co", "quadrupole_coupling_size_MHz": 16.9, "highest_NQR_line_MHz": 3.62}, "Te1": {"Vzz_1e21_V_per_m2": -5.62, "asymmetry": 0.0}, "Te2": {"Vzz_1e21_V_per_m2": 12.5, "asymmetry": 0.67}}}, "ground_state": {"method": "r²SCAN+rVV10", "program": "our DFT code", "energy_above_hull_meV_per_atom": 34, "magnetic_order": "none"}, "notes_on_the_results": {"notes": ["At Co, a coarser mesh of k-points changes the gradient by 7%.", "Among the atoms of Co, Vzz lies along 3 different directions.", "By Löwdin's projections, Co's d orbitals hold 7.99 electrons, and dxy + dx²−y² − (dxz + dyz)/2 − dz² is +0.05, with z along the axis of Vzz. These counts move charge from anions to cations, so they compare only between sites with like neighbours, and to about 0.03 electron. A positive imbalance makes Vzz more positive, but uneven p orbitals, which aren't counted, often outweigh it.", "At Ni, Te1 and Te2, a coarser mesh of k-points may change the gradient by up to a quarter, or by 0.04 × 10²¹ V/m² where it is small."]}, "run_times": {"this_property": ["Our DFT code, r²SCAN+rVV10 single point with electric field gradients, 2 runs (12 atoms): 13 s (7×7×7 k-mesh) and 18 s (9×9×9 k-mesh) on 16 vCPUs (AMD EPYC).", "Our DFT code, r²SCAN+rVV10 single point (12 atoms, 7×7×7 k-mesh): 20 s on 16 vCPUs (AMD EPYC).", "Together these used 14 vCPU-minutes."]}}